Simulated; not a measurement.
{"formula": "BiCuO2", "space_group": "P2_1/m", "property": "point defect", "of": {"defect": "interstitial Cu"}, "method": {"name": "HSE06 supercell at one k-point, with the atoms held where r²SCAN+rVV10 left them after a search in PBEsol, and corrected for its size", "program": "VASP 6.6.1, with our DFT code for the band gap and the permittivities, and pydefect 0.10.1 for the correction"}, "notes": ["Charges from +3 to −1 were calculated, in a supercell of 64 atoms whose images lie 9.7 Å apart. There, at one mean-value k-point, away from Γ, VASP relaxed ten defect structures with PBEsol, and then, with r²SCAN+rVV10, the best at each charge that the defect held. A relaxation stops, often at its first step in the second functional, once it is predicted to gain under 4 meV more in the first or 8 meV in the second, and that gain is counted. One that runs out of steps may have up to 50 meV left. The size correction (after Kumagai and Oba) uses a static permittivity of 7 to 37 by axis.", "Where Cu has a partly filled d or f shell, its levels are less sure, since its structures and spins come from semilocal functionals, and a hybrid too can misplace such a shell.", "Only its likeliest places were calculated, so a lower one may have been missed. Only the nearest neighbours are listed, so longer bonds may be left out.", "The remaining notes are on the crystal's structure and ground state.", "r²SCAN binds monovalent Cu in oxides too weakly against divalent Cu and the metal, by about 0.1 eV for each Cu atom in our test against measurement. So it makes Cu₂O unstable against CuO and Cu, though the real one is stable.", "r²SCAN+rVV10 puts Cu's and Ag's filled d levels too high, so such a compound's gap is typically 0.8 to 1.5 eV too narrow, and can close."], "caution": "Some of these results are doubtful; see the notes after them.", "values": {"host_band_gap_eV": 1.83, "stable_charges": null, "transition_levels": [{"charges": "+1/-1", "above_valence_band_eV": null, "below_conduction_band_eV": null}]}, "structure": {"cell": {"a": 6.019, "b": 3.559, "c": 6.624, "beta": 117.71}, "sites": [["Bi", "2e", 0.0864, 0.25, 0.2723], ["Cu", "2e", 0.4667, 0.25, 0.8393], ["O", "2e", 0.1248, 0.25, 0.6964], ["O", "2e", 0.7994, 0.25, 0.9205]], "relaxed_in": "r²SCAN+rVV10", "starting_structure": "a calculated one from the Materials Project"}, "ground_state": {"method": "r²SCAN+rVV10", "program": "our DFT code", "energy_above_hull_meV_per_atom": 63, "magnetic_order": "none"}, "notes_on_the_results": {"notes": ["VASP then ran HSE06 on three of the defect's structures and on the perfect cell, with the atoms held. Those are the states that were stable in r²SCAN or might become so, with any other spin that lay lowest in PBEsol but that neither of the two could hold, and the hybrid hasn't tested any other charge. The valence-band top is the perfect cell's highest level, moved by r²SCAN's step from its k-point to the true top, and the gap of 1.8 eV is HSE06's by our DFT code. These values leave out spin–orbit coupling, which narrows the ground state's gap by 0.07 eV.", "The study in r²SCAN has these doubts. At a charge of 0 the search missed a lower structure, that of the next charge, so its energy and levels aren't settled. That charge may be the lowest in mid-gap, so the energy there isn't settled. The hybrid ran only on its structures, so a level beside a charge of 0 isn't settled here either.", "As the Fermi level rises through the gap, the defect's charge seems to go from +1 to −1. (+1/−1) isn't settled, and came out 1.37 eV above the valence-band top and 0.46 eV below the conduction-band bottom. It takes more than one electron at once (negative U), and there the charge 0 lies 0.30 eV higher.", "Counting from the valence-band top, the study from r²SCAN+rVV10's energies, in the same gap, has (+1/−1) at 1.37 eV. Not all of that study's levels are settled.", "At a charge of +1, it has 2 O at 1.94 Å. At a charge of −1, it has 3 Cu at 2.49 to 2.62 Å, 3 Bi at 2.63 to 2.83 Å and 2 O at 2.85 to 3.02 Å.", "The remaining notes are on the crystal's structure and ground state.", "Learned potentials relaxed some other structures of this formula and put them higher, and DFT didn't calculate them, so one may still be lower."], "on_the_method": {"known_error": "This sort of defect wasn't checked systematically, but donors' levels deeper than 0.1 eV were 0.3 eV from measured ones on average, and anion vacancies' 0.5 eV."}}, "run_times": {"this_property": ["Our DFT code, r²SCAN single point, 2 runs (8 atoms): 7 s (80 k-points) and 12 s (288 k-points) on 4 vCPUs (AMD EPYC).", "Our DFT code, r²SCAN single point with band energies, 3 runs (8 atoms, 80 k-points): from 9 s (bands at 42 k-points) to 17 s (bands at 153 k-points) on 4 vCPUs (AMD EPYC), summing to 35 s.", "Our DFT code, HSE06 single point with band energies (8 atoms, 128 k-points, bands at 2 k-points): 60 s on 16 vCPUs (AMD EPYC).", "Our DFT code, r²SCAN single point with band energies (8 atoms, 150 k-points, bands at 4 k-points): 9 s on 4 vCPUs (AMD EPYC).", "Our DFT code, r²SCAN DFPT Γ-point phonons, permittivity and Born charges with their ground state (8 atoms, 180 k-points, further k-points of its own for the field's response): 44 s on 16 vCPUs (AMD EPYC).", "pydefect, finite-size charge corrections, 12 runs: 2 to 3 s each on 4 vCPUs, summing to 26 s.", "Its runs, timed or not, include those on the perfect crystal, and the semilocal search for the defect's structures."]}}